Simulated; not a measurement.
{"formula": "Ag4HfF10", "space_group": "I4/m", "property": "phonon spectrum", "method": {"name": "harmonic phonons by finite displacements in r²SCAN", "program": "Our DFT code for the forces and phonopy 4.13 for the interpolation, with our own scripts for the force constants and sums", "known_error": "In our tests of r²SCAN, 11 of 136 crystals with a measured structure had an imaginary mode, and in 7 crystals whose lowest mode was at 20i to 73i cm⁻¹, VASP's lay within 9 cm⁻¹ of it."}, "notes": ["The force constants are from frozen waves at 4 distinct wavevectors, on a superlattice that is at least 10 Å across.", "The electrons are smeared by 0.15 eV, which weakens any anomaly that comes from the Fermi surface.", "The zone's boundary is listed only where a wave doubles the cell.", "The k-points can move a metal's low modes far: in our tests a denser mesh raised one by half in one metal, and made a large imaginary one real in another.", "The spectrum is that of this magnetic state, and weak moments that the real metal lacks could hide an instability.", "The dispersion's lines are in the reciprocal axes of the conventional cell, and run from Γ up to the wave that doubles the primitive cell. A point with * is interpolated, which is least sure for the lowest branches, and can make a real mode imaginary.", "A negative frequency is an imaginary one.", "Wavevectors q are in the reciprocal axes of the conventional cell. After ≡ comes the shortest equivalent one.", "The values leave out spin–orbit coupling.", "The remaining notes are on the crystal's structure and ground state.", "Without a U, r²SCAN can turn an insulating oxide or halide with moments into a metal.", "r²SCAN can give a metal moments that are too large, or that the real one lacks, and can choose the wrong order."], "caution": "Some of these results are doubtful; see the notes after them.", "values": {"has_imaginary_modes": true, "most_imaginary_frequency_cm-1": -128, "most_imaginary_at": "q = (1/2, 0, 1/2)", "highest_frequency_cm-1": 526, "optical_frequencies_at_gamma_cm-1": [-103, -79, 57, 57, 65, 65, 68, 80, 98, 103, 103, 105, 105, 129, 130, 131, 155, 155, 156, 163, 163, 183, 186, 234, 234, 235, 248, 248, 251, 259, 336, 336, 342, 356, 361, 366, 373, 373, 386, 386, 395, 526], "frequencies_at_zone_boundary_cm-1": {"q = (1/2, 0, 1/2)": [-128, -66, -30, 23, 61, 67, 73, 77, 81, 82, 89, 99, 100, 105, 112, 119, 123, 136, 152, 158, 170, 173, 179, 183, 198, 211, 228, 233, 242, 256, 259, 262, 271, 323, 325, 344, 348, 350, 358, 370, 372, 381, 386, 389, 515], "q = (0, 0, 1) ≡ (1, 0, 0)": [-120, -65, 33, 33, 41, 41, 55, 64, 64, 76, 84, 84, 90, 90, 103, 103, 111, 143, 143, 155, 156, 164, 164, 170, 171, 209, 210, 240, 255, 255, 261, 261, 274, 338, 338, 342, 361, 361, 364, 364, 378, 388, 388, 390, 516], "q = (1/2, 1/2, 0)": [-101, -85, -39, -25, 37, 40, 51, 70, 78, 81, 82, 84, 93, 97, 100, 100, 112, 141, 146, 152, 155, 156, 158, 190, 206, 214, 223, 231, 233, 238, 239, 259, 269, 334, 342, 343, 359, 359, 366, 372, 379, 384, 387, 391, 521]}, "dispersion_cm-1": {"(ζ, 0, 0)": {"ζ = 0": [-103, -79, 0, 0, 0, 57, 57, 65, 65, 68, 80, 98, 103, 103, 105, 105, 129, 130, 131, 155, 155, 156, 163, 163, 183, 186, 234, 234, 235, 248, 248, 251, 259, 336, 336, 342, 356, 361, 366, 373, 373, 386, 386, 395, 526], "ζ = 1/2*": [-104, -88, 21, 29, 33, 39, 59, 69, 71, 76, 79, 86, 90, 95, 98, 108, 115, 140, 141, 147, 156, 156, 169, 185, 194, 200, 218, 224, 240, 243, 257, 261, 269, 337, 338, 341, 358, 362, 363, 375, 377, 382, 388, 392, 522], "ζ = 1": [-120, -65, 33, 33, 41, 41, 55, 64, 64, 76, 84, 84, 90, 90, 103, 103, 111, 143, 143, 155, 156, 164, 164, 170, 171, 209, 210, 240, 255, 255, 261, 261, 274, 338, 338, 342, 361, 361, 364, 364, 378, 388, 388, 390, 516]}, "(ζ, ζ, 0)": {"ζ = 0": [-103, -79, 0, 0, 0, 57, 57, 65, 65, 68, 80, 98, 103, 103, 105, 105, 129, 130, 131, 155, 155, 156, 163, 163, 183, 186, 234, 234, 235, 248, 248, 251, 259, 336, 336, 342, 356, 361, 366, 373, 373, 386, 386, 395, 526], "ζ = 1/4*": [-95, -91, -4, 15, 40, 49, 52, 64, 66, 77, 81, 89, 94, 98, 98, 106, 121, 133, 138, 149, 156, 159, 166, 181, 187, 201, 227, 231, 235, 242, 247, 260, 262, 335, 339, 342, 357, 361, 364, 373, 379, 383, 387, 393, 524], "ζ = 1/2": [-101, -85, -39, -25, 37, 40, 51, 70, 78, 81, 82, 84, 93, 97, 100, 100, 112, 141, 146, 152, 155, 156, 158, 190, 206, 214, 223, 231, 233, 238, 239, 259, 269, 334, 342, 343, 359, 359, 366, 372, 379, 384, 387, 391, 521]}, "(0, 0, ζ)": {"ζ = 0": [-103, -79, 0, 0, 0, 57, 57, 65, 65, 68, 80, 98, 103, 103, 105, 105, 129, 130, 131, 155, 155, 156, 163, 163, 183, 186, 234, 234, 235, 248, 248, 251, 259, 336, 336, 342, 356, 361, 366, 373, 373, 386, 386, 395, 526], "ζ = 1/2*": [-71, -63, -63, 31, 45, 45, 75, 75, 75, 91, 96, 96, 97, 103, 104, 108, 108, 132, 149, 162, 169, 169, 177, 177, 179, 222, 229, 246, 246, 255, 259, 265, 265, 325, 325, 343, 349, 350, 360, 360, 376, 383, 388, 388, 517], "ζ = 1": [-120, -65, 33, 33, 41, 41, 55, 64, 64, 76, 84, 84, 90, 90, 103, 103, 111, 143, 143, 155, 156, 164, 164, 170, 171, 209, 210, 240, 255, 255, 261, 261, 274, 338, 338, 342, 361, 361, 364, 364, 378, 388, 388, 390, 516]}}, "density_of_states": {"bin_width_cm-1": 40, "percent_of_modes": [3, 11, 16, 9, 10, 8, 10, 0, 11, 13, 0, 0, 2, 1], "percent_imaginary": 5.8}, "mean_frequency_cm-1": null, "zero_point_energy_meV_per_atom": null, "vibrational_entropy_J_per_K_mol_atoms": null, "isochoric_heat_capacity_J_per_K_mol_atoms": null}, "structure": {"cell": {"a": 8.612, "c": 5.404}, "sites": [["Ag", "8h", 0.1968, 0.4114, 0], ["Hf", "2a", 0, 0, 0], ["F", "4d", 0, 0.5, 0.25], ["F", "16i", 0.1146, 0.1649, 0.2274]], "relaxed_in": "r²SCAN", "starting_structure": "a calculated one from the Alexandria database"}, "ground_state": {"method": "r²SCAN", "program": "our DFT code", "energy_above_hull_meV_per_atom": 45, "magnetic_order": "ferromagnetic", "kind_of_order_is_decided_in_this_method": false}, "notes_on_the_results": {"notes": ["The imaginary modes weren't calculated again with more k-points, although too few can make one where the bands are steep.", "There are imaginary modes at 4 of the 4 wavevectors that were calculated. The lowest calculated mode is 128i cm⁻¹ at q = (1/2, 0, 1/2). It has 97% of its kinetic energy on F, and moves the atoms mostly perpendicular to c. F moves furthest. So in r²SCAN the crystal would distort at 0 K, but that functional can invent such a mode in a magnetic metal. In our test it gave a stable ferromagnet (hcp Co) a mode of about 250i cm⁻¹ in two codes, where PBEsol has a real one at 266 cm⁻¹.", "The sums over the modes don't count as values, since they need every mode to be real. With every imaginary mode, which is 5.8% of all, taken as a real one of the same size, the sums over the zone give a mean frequency of 202 cm⁻¹, a zero-point energy of 37.6 meV per atom, and at 298 K an entropy of 32.8 and a heat capacity of 22.6 J/(K·mol of atoms). The lowest gap in the spectrum runs from 279 to 323 cm⁻¹.", "It's calculated as a metal, without LO–TO splitting, so if the real crystal has a gap, the top of each band of modes may be too low.", "The forces are those of its calculated ferromagnetic order at 0 K.", "The remaining notes are on the crystal's structure and ground state.", "The magnetic order is undecided, since the lowest states are too close to rank with confidence.", "The ground state's Fermi level lies about 0.2 eV below a gap of about 2.6 eV, with 2 holes between them for every 15 atoms."]}, "run_times": {"this_property": ["Our DFT code, r²SCAN single point, 60 runs (spin-polarised): from 13 s (15 atoms, 256 k-points) to 2.5 min (30 atoms, 128 k-points) on 16 vCPUs (AMD EPYC), summing to 86 min.", "phonopy, phonon spectrum and thermal properties from given force constants (15 atoms): 3 s on 4 vCPUs (Intel Xeon).", "phonopy, phonon density of states from given force constants (15 atoms): 2 s on 4 vCPUs (Intel Xeon).", "phonopy, phonon dispersion from given force constants (15 atoms): 1 s on 4 vCPUs (Intel Xeon).", "Together these used 23 vCPU-hours."]}}